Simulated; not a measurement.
{"formula": "InGa3O6", "space_group": "Cm", "property": "surface energy and band edges", "of": {"face": "(1 1 1)", "terminations": ["O, with 2 O at 0.10 Å beneath it as cut", "3 O, with InGa2 at 0.64 Å beneath it as cut"]}, "method": {"name": "r²SCAN on a slab", "program": "dft"}, "notes": ["The cut breaks 9.1 Ga–O (1.84 to 2.17 Å) and 4.6 In–O (2.15 to 2.20 Å) bonds per nm², for the two new faces together.", "The slab's two sides differ, so its energy and stress are their means, and any pair of numbers is in the order of the terminations.", "The slab is bare and stoichiometric. A learned potential (PET-OMat) chose its cut.", "The remaining notes are on the crystal's structure and ground state.", "The gap of an oxide of Zn, Cd, In or tetravalent Sn in r²SCAN is often half the real one."], "caution": "Some of these results are doubtful; see the notes after them.", "structure": {"cell": {"a": 11.506, "b": 3.174, "c": 6.763, "beta": 109.02}, "sites": [["In", "2a", 0, 0, 0], ["Ga", "2a", 0.2506, 0, 0.656], ["Ga", "2a", 0.4943, 0, 0.5226], ["Ga", "2a", 0.7876, 0, 0.2452], ["O", "2a", 0.3602, 0, 0.9164], ["O", "2a", 0.3065, 0, 0.4133], ["O", "2a", 0.6669, 0, 0.5822], ["O", "2a", 0.6329, 0, 0.074], ["O", "2a", 0.9572, 0, 0.291], ["O", "2a", 0.9924, 0, 0.6826]], "relaxed_in": "r²SCAN", "starting_structure": "a calculated one from the Alexandria database", "slab": {"atoms": 60, "thickness_A": 15.9, "surface_cell": {"a": 5.97, "b": 7.47, "gamma": 80.1}}}, "values": {"mean_surface_energy_J_per_m2": null, "ionisation_energy_eV": null, "electron_affinity_eV": null}, "ground_state": {"method": "r²SCAN", "program": "dft", "energy_above_hull_meV_per_atom": 96, "magnetic_order": "none"}, "notes_on_the_results": {"notes": ["As cut, the slab has an electric field inside, from a polar cut or from charge that passes between its sides, and it wasn't relaxed. Another termination of this face needn't have one. Such a field tilts a slab's levels, and makes its energy depend on its thickness. So its figures are unreliable, and none is given as a value.", "The remaining notes are on the crystal's structure and ground state.", "The crystal's relaxation moved far from the starting structure."], "on_the_method": {"known_error": "None applies, since it gives no value."}}, "run_times": {"this_property": ["The learned potential PET-OMat, first guess at the structure, which DFT may not use (10 atoms): 10 s on 4 vCPUs (Intel Xeon).", "The learned potential PET-OMat, screening and relaxations of candidate slabs, 6 runs (at most 128 atoms): from 89 s (1 face) to 5.6 min (13 faces) on 16 vCPUs (Intel Xeon), summing to 15 min.", "r²SCAN single point, 24 runs: from 16 s (20 atoms, 72 k-points) to 6.3 min (120 atoms, 40 k-points, cell with vacuum) on 16 vCPUs (AMD EPYC), summing to 40 min.", "r²SCAN single point, 8 runs: from 13 s (10 atoms, 112 k-points) to 3.2 min (10 atoms, 1,800 k-points) on 4 vCPUs, summing to 5.4 min.", "r²SCAN single point with band energies, 2 runs (10 atoms, bands at 1 k-point): 7 s (96 k-points) and 8 s (60 k-points) on 4 vCPUs (AMD EPYC).", "HSE06 single point with band energies (10 atoms, 96 k-points, bands at 3 k-points): 16 s on 16 vCPUs (AMD EPYC).", "Together these used 15 vCPU-hours.", "These runs were for 8 cuts of its faces together."]}}